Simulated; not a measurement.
{"formula": "KCo5Se8", "space_group": "C2/m", "property": "relaxed structure and formation energy", "method": {"name": "r²SCAN", "program": "dft", "known_error": "On compounds other than oxides and halides in our tests, it missed measured formation enthalpies by 0.06 eV per atom and volumes by 1.6% on average. Its competing phases and elements may have used any of our builds. Put on one zero, their energies agreed within 0.13 meV per atom in nine of ten, but about one magnetic run in fifty ended in another state."}, "notes": ["A learned potential took the relaxation's first steps, and DFT finished it. No distortion of lower symmetry was looked for, except any that an order of spins or orbitals brings, so the crystal may be unstable against one.", "The hull is built from a list of measured and predicted phases of these elements, in the same method. Most of those were relaxed by a learned potential and then loosely by DFT, which in a few left the potential's cell as it was.", "In our tests the cohesive energies of 22 transition metals missed by 0.4 eV per atom on average, and a compound carries its elements' errors in proportion.", "A label such as Co1 counts that element's sites, in the structure's order.", "Our list of phases has no other structure of this formula, so none was compared."], "caution": "Some of these results are doubtful; see the notes after them.", "values": {"formation_energy_eV_per_atom": -0.44, "energy_above_hull_meV_per_atom": 21, "cohesive_energy_eV_per_atom": 3.63, "band_gap_eV": 0.09, "gap_is_direct": false, "least_direct_gap_eV": 0.52, "density_g_per_cm3": 6.09, "volume_Å3_per_atom": 18.8, "magnetic_order": "none", "dimensions_of_bonding": 3, "is_polar": false, "nearest_neighbours_Å": {"Co–Se": 2.33, "K–Se": 3.34}, "neighbours": {"K": "10 Se (4 at 3.34, 2 at 3.67 and 4 at 3.70 Å) and 2 K at 3.53 Å", "Co1": "6 Se (4 at 2.36 and 2 at 2.39 Å) [CoSe₆ octahedron, angles 83 to 97°]", "Co2 and Co3": "6 Se at 2.33 to 2.50 Å [CoSe₆ octahedron, angles 83 to 99°]", "Se1": "4 Co (1 at 2.33, 2 at 2.36 and 1 at 2.43 Å) and 1 K at 3.67 Å", "Se2": "5 Co (1 at 2.41, 2 at 2.48 and 2 at 2.50 Å)", "Se3 and Se4": "3 Co at 2.34 to 2.39 Å and 2 K at 3.34 to 3.70 Å"}, "shortest_distances_of_other_pairs_Å": {"Co–Co": 2.83}, "lowest_mixture_of_other_formulas": [{"formula": "Co3Se4", "space_group": "Fd-3m", "share_of_atoms": 0.5, "formation_energy_eV_per_atom": -0.339, "structure_is_from": "the Materials Project"}, {"formula": "KCo2Se4", "space_group": "Pmmn", "share_of_atoms": 0.5, "formation_energy_eV_per_atom": -0.584, "structure_is_by_analogy": true}], "energy_above_that_mixture_meV_per_atom": 21}, "structure": {"cell": {"a": 18.247, "b": 3.528, "c": 8.505, "beta": 105.93}, "sites": [["K", "2a", 0, 0, 0], ["Co", "2d", 0, 0.5, 0.5], ["Co", "4i", 0.1596, 0, 0.4785], ["Co", "4i", 0.2041, 0, 0.8245], ["Se", "4i", 0.0758, 0, 0.642], ["Se", "4i", 0.2608, 0, 0.3462], ["Se", "4i", 0.3241, 0, 0.0161], ["Se", "4i", 0.4138, 0, 0.6674]], "relaxed_in": "r²SCAN", "before_relaxation": {"source": "a calculated one from the Alexandria database", "space_group": "C2/m", "cell": {"a": 18.349, "b": 3.594, "c": 8.325, "beta": 105.25}, "sites": [["K", "2a", 0, 0, 0], ["Co", "2d", 0, 0.5, 0.5], ["Co", "4i", 0.1595, 0, 0.4837], ["Co", "4i", 0.2049, 0, 0.817], ["Se", "4i", 0.0732, 0, 0.6511], ["Se", "4i", 0.2601, 0, 0.347], ["Se", "4i", 0.3232, 0, 0.019], ["Se", "4i", 0.4113, 0, 0.6638]]}}, "notes_on_the_results": {"notes": ["With a gap as narrow as this crystal's, r²SCAN can put the wrong valley lowest, as it does in Ge.", "Through its 6 Se, Co1 shares edges with 6 Co, and corners with 4 Co (Co–Se–Co 131°). Through its 6 Se, Co2 shares a face with 1 Co, edges with 6 Co, and corners with 4 Co (Co–Se–Co 129 to 131°). Through its 6 Se, Co3 shares a face with 1 Co, edges with 4 Co, and corners with 6 Co (Co–Se–Co 129 to 131°). That count leaves out K.", "The formation energy is relative to bcc K, ferromagnetic fcc Co (lower in r²SCAN than its usual form) and trigonal Se.", "The relaxed crystal is itself among the listed phases, one from Alexandria.", "No lower state came from starting with parallel or opposed spins. The first, coarse run had moments, which died in the relaxation.", "The band gap is indirect, from Γ to a point near k = (0, 0.4, 0.5). The least direct gap lies at a point near k = (0.13, 0.14, −0.3). Here k is in the reciprocal axes of the conventional cell.", "In r²SCAN, a gap as narrow as this crystal's is often half the real one, or less."]}, "run_times": {"relaxation_and_ground_state": ["The learned potential PET-OMat, first guess at the structure, which DFT may not use (14 atoms): 7 s on 4 vCPUs (Intel Xeon).", "r²SCAN single point, 4 runs (14 atoms, 60 k-points): from 17 s (light settings) to 57 s (spin-polarised) on 4 vCPUs (Intel Xeon), summing to 2.5 min.", "r²SCAN single point, 6 runs (14 atoms): from 6 s (192 k-points) to 55 s (120 k-points, spin-polarised, light settings) on 16 vCPUs, summing to 2.2 min.", "r²SCAN relaxation, 4 runs (14 atoms, spin-polarised): from 30 s (150 k-points, 7 steps) to 1.7 min (192 k-points, 8 steps) on 16 vCPUs, summing to 3.2 min.", "r²SCAN single point with band energies, 2 runs (14 atoms, 96 k-points): 7 s (bands at 48 k-points) and 24 s (bands at 157 k-points) on 16 vCPUs.", "r²SCAN single point with band energies (14 atoms, 96 k-points, bands at 15 k-points): 29 s on 4 vCPUs (Intel Xeon).", "Together these used 1.8 vCPU-hours."]}}